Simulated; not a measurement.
{"material": "amorphous Co₇₅Si₁₅B₁₀", "nominal_atomic_percent": {"B": 10.0, "Co": 75.0, "Si": 15.0}, "how_its_cells_were_made": "The learned potential PET-OMat-S 1.0 cooled 4 melts of about 100 atoms (starting temperature 2400 to 2700 K) at 66 to 74 K/ps, with its pressure corrected to DFT's, to 45% of their starting temperature, and then to 300 K in a few ps. VASP, in r²SCAN at one k-point, with collinear spin from a ferromagnetic start, then relaxed each glass's atoms and volume at 0 K. So fast a quench leaves more disorder than a real glass has, and the composition may really crystallise or unmix.", "cell": "Number 2 of 4. One cell's values scatter about the glass's.", "atoms_in_the_cell": {"B": 10, "Co": 76, "Si": 15}, "structure": {"method": "A learned potential's quench, relaxed in r²SCAN by VASP.", "cubic_cell_side_angstrom": 10.148, "positions_angstrom": {"B": [[8.66, 5.8, 0.13], [9.74, 4.95, 9.14], [6.02, 1.76, 4.57], [10.14, 2.78, 1.06], [2.48, 5.48, 4.7], [2.53, 3.44, 3.1], [2.2, 5.25, 0.7], [2.29, 0.9, 5.05], [9.87, 5.49, 2.95], [10.12, 7.41, 5.23]], "Co": [[7.57, 0.59, 2.23], [2.75, 9.41, 3.89], [5.27, 0.93, 2.67], [8.18, 3.74, 9.91], [9.16, 9.22, 3.49], [0.01, 4.8, 1.03], [0.35, 1.24, 4.41], [2.42, 3.29, 7.92], [6.93, 9.88, 4.41], [3.23, 6.81, 9.84], [9.32, 9.35, 0.69], [4.99, 0.6, 9.96], [4.28, 2.96, 1.78], [1.01, 1.43, 6.78], [0.96, 7.43, 3.47], [1.14, 1.12, 0.6], [6.41, 7.48, 4.67], [1.1, 9.38, 2.16], [2.7, 9.57, 6.53], [8.03, 1.94, 4.3], [6.19, 3.29, 3.26], [1.21, 6.96, 0.98], [7.23, 8.37, 2.37], [4.11, 7.46, 7.56], [3.76, 4.33, 9.8], [0.33, 3.39, 3.12], [2.15, 5.26, 6.72], [0.31, 8.98, 7.46], [3.56, 6.93, 3.64], [4.72, 0.27, 5.13], [2.59, 0.7, 8.59], [0.02, 6.61, 7.11], [9.29, 7.25, 1.73], [1.93, 3.39, 1.22], [1.47, 8.98, 9.89], [3.95, 2.23, 4.12], [6.39, 2.18, 0.84], [7.56, 3.77, 6.42], [7.85, 5.38, 1.92], [8.6, 6.83, 3.91], [2.07, 7.38, 5.7], [0.71, 9.32, 5.21], [3.29, 0.08, 1.35], [8.11, 5.59, 8.3], [5.21, 8.19, 0.88], [8.29, 3.06, 2.03], [2.11, 1.48, 2.88], [3.47, 1.81, 6.44], [6.57, 1.38, 6.48], [4.1, 4.56, 3.7], [8.71, 1.45, 0.09], [3.02, 8.02, 1.76], [1.47, 5.32, 9.01], [8.85, 2.21, 7.65], [5.16, 3.51, 5.9], [5.55, 6.26, 9.39], [0.44, 2.97, 9.21], [10.1, 4.26, 7.26], [5.94, 8.6, 8.75], [1.97, 3.27, 5.13], [6.24, 4.13, 8.58], [5.97, 4.48, 0.86], [4.7, 2.43, 8.3], [6.21, 6.18, 6.96], [0.43, 5.38, 4.9], [6.3, 8.95, 6.53], [1.84, 5.32, 2.75], [9.79, 7.33, 9.38], [5.9, 6.41, 2.59], [4.04, 5.66, 1.59], [8.53, 8.41, 5.86], [8.37, 4.39, 4.05], [8.15, 10.01, 8.11], [4.28, 5.92, 5.63], [5.01, 8.83, 3.15], [7.44, 7.36, 0.16]], "Si": [[0.17, 0.59, 8.8], [3.7, 8.94, 9.37], [4.76, 0.19, 7.58], [8.0, 7.77, 7.96], [9.75, 1.11, 2.32], [4.3, 8.22, 5.43], [6.89, 1.79, 8.74], [1.88, 7.48, 8.13], [3.2, 2.14, 10.09], [7.03, 9.78, 0.23], [6.3, 5.17, 4.65], [9.72, 3.08, 5.41], [8.36, 5.9, 5.97], [4.23, 5.04, 7.73], [8.88, 0.5, 5.95]]}}, "density": {"method": "The volume that VASP's r²SCAN gave after the learned potential's quench.", "known_error": "Against 31 measured amorphous metals it was 3% high on average, and its root-mean-square error in a change was 9%.", "g_per_cm3": 7.96}}